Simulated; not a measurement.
{"film": "WSi2", "face": "tetragonal WSi₂(112)", "precursor": "WCl6", "co_reactants": ["SiH4"], "about": "A calculated cycle of thermal atomic layer deposition (ALD), in growth on one face of the film itself, so it says nothing of nucleation on another material. Its values are calculated, and use a measurement only where they say so. The precursor and the process may never have been tried, and volatility wasn't calculated. * marks an adsorbed species, (g) a gas and (s) a solid. Formulas show which atoms are joined, and no multiple bonds.", "caveat": "In rev-vdW-DF2's tests of this slab with Cl, CO and an adatom, a finer k-mesh than the energies' moved an energy of adsorption by up to 0.005 eV (0.3%), a wider cell (where the site was the same) by 0.04 eV (2.4%), and more held layers by 0.09 eV (5.5%), where the percentages are of those energies' mean size. Its outer atoms shift off their symmetric places, in patterns that lie within 0.02 eV a cell of one another. The film is taken to be this form of the crystal, though it may grow in another, or be amorphous.", "series": ["Thermal ALD on tetragonal WSi₂(112) with SiH4, in which the metal's precursor changes", "Thermal ALD on tetragonal WSi₂(112) from WCl6, in which the co-reactant changes", "Thermal ALD from WCl6 and SiH4, in which the film or its face changes"], "conditions": "WCl6 at 10 Pa for 2 s, then SiH4 at 100 Pa for 10 s, each followed by 5 s in vacuum.", "method": {"slab": "The slab was cut from the crystal at rev-vdW-DF2's lattice (a = 3.226, c = 7.858 Å), and is 8.4 Å thick, with its lowest 57% of atoms held and Si outermost. In rev-vdW-DF2 it had the lowest surface energy of 19 endings of 9 low-index faces that aren't polar, each in its smallest cell, at chemical potentials midway between those of the film's equilibria with its two neighbouring solids.", "dft": "Plane-wave PAW DFT in our DFT code. Each adsorbed fragment and each step was calculated alone on a slab about 11 to 14 Å wide. Learned potentials proposed poses and paths, and rev-vdW-DF2 gave the structures and the adsorbates' harmonic vibrations. r²SCAN+rVV10, optB88-vdW and RPBE are single points on those. optB88-vdW is close kin to rev-vdW-DF2, so their agreement shows little. RPBE has no dispersion, and can leave a molecule unbound on those structures, which acts as a false barrier to its landing, so its kinetics means little for bulky precursors.", "network": "The steps were listed by rule: the loss of each ligand, the scissions of small fragments, chosen transfers of H and of ligands, and the ways to volatile products. A step outside that list may be faster. A metal complex or silane that any of our cycles doses is taken only in the pose in which it lands, even where a step makes it on the face. Some have a form that is lower by 0.2 to about 2 eV, so such a step can be far too slow.", "rates": "Harmonic transition-state theory, on the adsorbates' own modes less a saddle's lowest, with those under 50 cm⁻¹ raised to that, and ideal gases with their full entropy. There's no tunnelling, and equivalent paths count once. Diffusion and a molecule's landing in its adsorbed state are assumed to have no barrier. An atom joins or leaves a solid, with no barrier, as a bare adatom. On a flat face a lone one usually lies well above the solid, so the last ligand may leave more easily at a real step or island. A metal atom can also do so with one of the face's O, as at a kink, and in a further run with one halogen. Either can give etching, which may or may not be real. Where DFT's layers of a compound film's own elements, or of Al or Zn, gather into islands, atoms also pass straight between those and the solids, which can speed etching as well as growth, though a step's values are a lone adatom's. Other atoms first have to leave theirs.", "simulation": "Our own mean-field rate equations, with 15 sites a nm² and nothing fitted to measurements, ran from the clean face for up to 100 cycles. Residues can go on building up for thousands, so even a growth that isn't marked as still changing may later fall, or stop. By-products never return, one with a metal, Si or B but no C or H leaves no faster than its vapour pressure in that functional allows (where it isn't also a reactant, and the calculated solids and 100 Pa of O2 can make it up; RPBE's is often many powers of ten above the others', and can give false etching), and the face keeps its structure. In a cycle, residues stay on top and block the face, and a solid that their chemical potentials favour is only noted. The precursor was also run by itself, on the steps that all its cycles on this face share, and once more with its metal's carbides, nitrides, oxides and phosphides free to grow and one atomic layer of the film within reach. Any carbon of its own can also become graphite, with no barrier, in a third such run, and in no other. In those three its own O, and its N except on a nitride, are crowded as its other fragments are. No other solid has a surface of its own, so the model can miss the growth of an oxide that ends a real window. The cycles ended sooner only where they repeated exactly, or were very slow to integrate. Any others are marked as still changing if their deposit varied by over 5% plus 0.005 atoms a nm² in the last 30, unless they swing. A swing's mean can depend on the time steps. The metal and each calculated compound of the film's two elements can grow, with no barrier to nucleation or to mixing, though a bare metal atom reaches a compound only through its pure solid, and one atomic layer of the earlier film can react in each cycle, or in the whole of a reactant's run by itself. Many windows rest on that depth. Si or B that nothing takes up stays adsorbed, so its dose limits itself by assumption. Bare foreign adatoms that are under 1e-20 a site name no solid, unless the face also holds islands of them, or bare carbon chains.", "crowding": "A fragment's binding weakens as in DFT's layers of it, or of one with the same two or more atoms other than H, and steeply beyond the densest, which a small cell can make too sharp for a large ligand. Any other, and NH3, is raised by the layer's spreading pressure times its van der Waals footprint, and if it's volatile by at most its binding. Any attraction in DFT's layers is left out, unless single atoms gather into islands. A gas with a calculated vapour pressure counts as volatile above 1e-4 Pa, a sharp switch that can itself start or stop the growth. Only this cycle's own layers lend their curves, so another cycle on this face may crowd the same fragment differently. A molecule that may lie on top of the layer takes almost no room, so one that evaporates slowly can pile up past a layer. A metal complex's saddle is raised as its reactants are, and any other by the mean of its two sides. There are no hydrogen bonds between unlike species, so NH3 and H2O are hindered too much. In 5678 of our rev-vdW-DF2 calculations of a fragment or a saddle in a layer of another, made after this rule was chosen, the mean rise was 0.52 eV, and 0.80 eV by this rule, whose mean error was 0.50 eV (77% of the rises' mean size). 40% of those layers were of O, CO, Cl or F, and 75% on pure metals. A full layer can jam, since a step's products need their whole size in it, which can give a false lack of growth. Growth can be very sensitive to those sizes: making one residue 7% smaller cut one cycle's a hundredfold, and giving fragments that differ only in H their own sizes, in place of one, moved some onsets by over 200 K, in several functionals alike. The model also assumes that H crowds only H, that bare metal atoms crowd only each other, that a co-reactant's own O, N, halogen, Si, B, Al or Zn species crowd only each other (but for O beside a halide or oxide precursor), and that all the rest crowd each other. In DFT's layers those groups do crowd each other. The assumption stands in for a real layer's defects and for reactions on top of it, so the groups' amounts can add up to more than a real face holds. One further run has a single group."}, "checks_against_measurements": ["This model missed our pass mark against published processes (70% of each outcome right, and temperatures within 50 K, better than guessing their median and 75% in order). So did an earlier version, whose cases guided its changes. It ran at its own doses, on flat faces, and is fitted to no case, but wasn't built blind to any. Growth counted, self-limited or not, at any temperature that the paper tried, unless one foreign solid stayed favoured. The figures are rev-vdW-DF2's. Its new cases are too few for a pass. Of 6 processes that grew the metal, it grew it in 3, but all of those are just old cases with one more dose. In 6 that grew an oxide or a nitride, it grew no metal, but nothing else either. For 7 precursors, its temperatures of decomposition were a mean 219 K from the published ones (42% of the absolute temperature; +162 K with its sign), or 120 K (23%; +40 K) if their carbon can become graphite, against 85 K for guessing their median. Many of the published ones are only upper bounds, and one is disputed. On the old cases, which are no test of the changes, it grew the metal in 19 of the 24 that did (RPBE in 4, and rev-vdW-DF2 in 2 if every adsorbate crowds every other), and wrongly in 3 of the 11 that didn't. It was off by 78 K (16%; +58 K) in 18 lowest reported temperatures of growth, against 47 K for guessing, and by 267 K (50%; +255 K) in 8 of decomposition, or 126 K (24%; +37 K) with graphite, against 86 K. Temperatures outside 50 to 650 °C count as those ends, and without graphite 9 of the 15 precursors didn't decompose below 650 °C. Most of the processes that grew the metal burn the ligands of Ru, Rh or Ir, and none confirms the model's growth from a chloride, or of a silicide or an aluminide.", "Against the tabulated enthalpies of 26 whole reactions of 12 precursors (halides, carbonyls and RuO₄), for each molecule of precursor, the mean absolute error was 1.57 eV (47% of the mean size) in rev-vdW-DF2, 1.59 (47%) in r²SCAN+rVV10, 1.94 (57%) in optB88-vdW and 1.76 (52%) in RPBE. Every one was too far uphill in every method, so the methods' spread doesn't show this error. VASP repeated three of them in all but RPBE, and was a further 0.05 to 0.36 eV uphill (2% to 13% of the error). In rev-vdW-DF2, 93 differences between them of over 0.3 eV (5.1 on average) were 15% off, and 95% had the right sign. So rev-vdW-DF2 missed our pass mark (0.5 eV and 15%). For 3 that burn two precursors' ligands, the mean absolute error was 5.53 eV (8.9% of the mean size) in rev-vdW-DF2, 4.46 (7.1%) in r²SCAN+rVV10, 5.67 (9.1%) in optB88-vdW and 4.88 (7.8%) in RPBE. So rev-vdW-DF2 missed our pass mark (the same).", "Against 15 barriers of small molecules on Ru, Rh, Ir and NiAl, derived from measurements (three are those of functionals that match molecular beams, one of them RPBE), the mean absolute error was 0.41 eV (46% of the mean size) in rev-vdW-DF2, 0.50 (55%) in r²SCAN+rVV10, 0.35 (39%) in optB88-vdW and 0.16 (18%) in RPBE. On average rev-vdW-DF2 put the 7 from the gas 0.56 eV (77%) too low, the 5 splittings on the surface 0.29 eV (31%) too low and the 3 recombinations 0.28 eV (22%) too high. In rev-vdW-DF2, 29 differences between them of over 0.2 eV (0.87 on average) were 58% off, and 86% had the right sign. So rev-vdW-DF2 missed our pass mark (0.2 eV and 25%, with differences under 50% off and 85% right in sign). RPBE met it. Trends between faces are barely tested. No measured case had a halogen, a precursor or a large ligand, or was on Mo or a silicide.", "Against 9 binding energies of H, O and small molecules on Ru, Rh and Ir, derived from measurements, the mean absolute error was 0.33 eV (29% of the mean size) in rev-vdW-DF2, 0.49 (43%) in r²SCAN+rVV10, 0.33 (29%) in optB88-vdW and 0.29 (25%) in RPBE. In rev-vdW-DF2, all of them were too strong. RPBE's error is mostly that of NH₃ and two alkanes, which it binds too weakly or not at all. In rev-vdW-DF2, 7 differences between them of over 0.2 eV (0.61 on average) were 25% off, and 100% had the right sign. So rev-vdW-DF2 missed our pass mark (0.2 eV and 25%, with differences under 50% off and 85% right in sign). Trends between faces are barely tested. No measured case had a halogen, a precursor or a large ligand, or was on Mo or a compound."], "this_network": {"fragments": 27, "steps": {"with a saddle": 30, "with no saddle on their lowest proposed path": 3, "with an estimated top": 2, "dropped, since a fragment of theirs falls apart by itself": 1}, "layers": 7}, "how_steps_are_given": "Each functional's list is the reaction energy and the barrier (electronic, in eV), and log10 of the rate constant per second at 200, 300 and 400 °C. All are for the bare face, and count from reactants that lie apart, so crowding changes them. A rate is the constant times each reactant's coverage, and a landing's is for one site at its dose's pressure. The bonds and the prefactor are rev-vdW-DF2's, and the prefactor goes with the electronic barrier at 300 °C. The lists of fastest steps rank only scissions, chosen transfers and desorption, and not additions or most other reverse steps, which may be faster.", "cycle": {"simulation": "rev-vdW-DF2's at 375 °C", "outcome": "self-limited growth; a dose converts or removes nearly all of the main solid within reach, so the amounts may depend on that assumed depth", "its last cycle's balance for each W atom, to two figures, without traces but with side reactions, which an endless supply of gas can make huge": "21 WCl6(g) + 13 SiH4(g) → WSi2(s) + 19 WCl5(g) + 1.1 WCl4(g) + 1.5 SiCl4(g) + 0.048 SiHCl3(g) + 0.047 SiH2Cl2(g) + 9 SiCl2(g) + 0.89 Cl2(g) + 24 H2(g) + 1.3 HCl(g)", "doubt": "For its gases to leave at 375 °C, the model's crowding has to weaken their binding: WCl4's by at least 3.0 eV and Cl2's by at least 2.7 eV. On a real face they may stay, or react in another way.", "route": "One closed route along that cycle's net flows, for one unit of WSi2. Others run beside it, so its net reaction needn't be the balance.", "net": {"reaction": "WCl6(g) + 5 SiH4(g) → WSi2(s) + 3 SiCl2(g) + 10 H2(g)", "electronic energy, and free energy at 200, 300 and 400 °C with each gas at 1 bar, in eV": {"rev-vdW-DF2": [-0.68, -5.28, -6.14, -7.03], "r²SCAN+rVV10": [0.05, -4.55, -5.41, -6.29], "optB88-vdW": [0.0, -4.6, -5.47, -6.35], "RPBE": [-0.42, -5.02, -5.89, -6.77]}, "agreement": "The functionals agree on the sign at 300 °C, where they differ by up to 0.73 eV, or 13% of its mean size.", "by_other_methods": {"about": "Enthalpy at 298 K, partly from measurement. The gases and the solid's free atoms are in each method, in Gaussians, with rev-vdW-DF2's vibrations. The atoms condense by their elements' measured enthalpies of sublimation (CRC Handbook, 2000), and a compound forms from its elements in rev-vdW-DF2. It has no spin–orbit coupling, whose lowering of a heavy atom would put deposition further downhill. No rate or simulation uses it. Against the tabulated enthalpies of 12 reductions of gaseous halides and oxides by H₂, the mean absolute error was 0.46 eV (20% of the mean size) in ωB97M-V, 0.55 (23%) in ωB97M(2) and 0.35 (15%) in CCSD(T). So ωB97M-V missed our pass mark (0.5 eV and 15%). On the 26 reactions by which the slabs' methods were checked, the mean absolute error was 0.72 eV (21% of the mean size) in ωB97M-V, 0.85 (25%) in ωB97M(2) and 0.32 (9.4%) in CCSD(T). On the 3 that burn ligands, the mean absolute error was 1.68 eV (2.7% of the mean size) in ωB97M-V, 1.68 (2.7%) in ωB97M(2) and 0.32 (2.1%) in CCSD(T) (on the 1 that gave a value). No scored case had Rh or Ir.", "enthalpy_at_25_°C_eV": {"CCSD(T)": -1.79, "ωB97M-V": -2.21, "ωB97M(2)": -1.17}}}, "doses": [{"dose": "WCl6", "sum": "WCl6(g) + 3 Si* → W(s) + 3 SiCl2(g)", "steps": [{"step": "WCl6(g) → WCl6*", "rev-vdW-DF2": [-2.27, 0.0, 3.6, 3.6, 3.5], "r²SCAN+rVV10": [-2.83, 0.0, 3.6, 3.6, 3.5], "optB88-vdW": [-2.41, 0.0, 3.6, 3.6, 3.5], "RPBE": [-1.3, 0.0, 3.6, 3.6, 3.5]}, {"step": "WCl6* → WCl5* + Cl*", "rev-vdW-DF2": [-1.6, 0.03, 12.2, 12.3, 12.3], "r²SCAN+rVV10": [-1.64, 0.01, 12.4, 12.4, 12.4], "optB88-vdW": [-1.46, 0.02, 12.3, 12.4, 12.4], "RPBE": [-1.09, 0.0, 12.9, 12.9, 12.8], "bonds_at_the_saddle": "W–Cl 3.24 Å", "log10_prefactor": 12.5}, {"step": "WCl5* → WCl2* + 3 Cl*", "note": "In DFT further bonds parted beyond its top. No minimum was found for WCl4*, whose pieces stand for it.", "rev-vdW-DF2": [-3.22, 0.1, 11.9, 12.1, 12.2], "r²SCAN+rVV10": [-3.45, 0.07, 12.1, 12.3, 12.4], "optB88-vdW": [-3.14, 0.08, 12.0, 12.2, 12.3], "RPBE": [-3.73, 0.0, 13.0, 13.1, 13.1], "bonds_at_the_saddle": "W–Cl 3.26 Å", "log10_prefactor": 12.9}, {"step": "WCl2* → WCl* + Cl*", "rev-vdW-DF2": [-0.38, 0.02, 12.2, 12.3, 12.3], "r²SCAN+rVV10": [-0.39, 0.02, 12.2, 12.3, 12.3], "optB88-vdW": [-0.41, 0.01, 12.4, 12.4, 12.4], "RPBE": [-0.55, 0.0, 12.8, 12.7, 12.7], "bonds_at_the_saddle": "W–Cl 2.98 Å", "log10_prefactor": 12.5}, {"step": "WCl* → W* + Cl*", "rev-vdW-DF2": [0.96, 1.38, -2.3, 0.3, 2.1], "r²SCAN+rVV10": [1.02, 1.53, -3.9, -1.0, 1.0], "optB88-vdW": [0.95, 1.37, -2.2, 0.3, 2.1], "RPBE": [0.99, 1.49, -3.5, -0.7, 1.2], "bonds_at_the_saddle": "W–Cl 3.04 Å", "log10_prefactor": 12.4}, {"step": "Cl* + Si* → SiCl*", "times": "3", "rev-vdW-DF2": [0.58, 0.9, 2.6, 4.3, 5.5], "r²SCAN+rVV10": [0.56, 0.95, 2.1, 3.9, 5.1], "optB88-vdW": [0.51, 0.86, 3.1, 4.7, 5.8], "RPBE": [0.59, 0.98, 1.8, 3.6, 4.9], "bonds_at_the_saddle": "Si–Cl 2.27 Å", "log10_prefactor": 12.2}, {"step": "SiCl* + Cl* → SiCl2*", "times": "3", "rev-vdW-DF2": [0.55, 6.5, 7.6, 8.3], "r²SCAN+rVV10": [0.29, 0.65, 5.5, 6.7, 7.5], "optB88-vdW": [0.25, 0.57, 6.3, 7.4, 8.1], "RPBE": [0.37, 0.7, 5.0, 6.3, 7.2], "bonds_at_the_saddle": "Cl–Si 2.30 Å", "log10_prefactor": 12.4}, {"step": "SiCl2* → SiCl2(g)", "times": "3", "rev-vdW-DF2": [2.21, 2.21, -5.4, -1.5, 1.2], "r²SCAN+rVV10": [2.61, 2.61, -9.7, -5.1, -1.8], "optB88-vdW": [2.17, 2.17, -5.0, -1.2, 1.4], "RPBE": [1.48, 1.48, 2.4, 4.9, 6.7], "log10_prefactor": 17.9}, {"step": "W* → W(s)", "reaction_energy_eV": {"rev-vdW-DF2": -1.45, "r²SCAN+rVV10": -1.53, "optB88-vdW": -1.44, "RPBE": -1.31}}]}, {"dose": "SiH4", "sum": "W(s) + 5 SiH4(g) → WSi2(s) + 10 H2(g) + 3 Si*", "steps": [{"step": "SiH4(g) → SiH4*", "times": "5", "rev-vdW-DF2": [-0.23, 0.0, 5.2, 5.1, 5.1], "r²SCAN+rVV10": [-0.23, 0.0, 5.2, 5.1, 5.1], "optB88-vdW": [-0.28, 0.0, 5.2, 5.1, 5.1], "RPBE": [0.1, 0.1, 3.1, 3.6, 3.9]}, {"step": "SiH4* → SiH3* + H*", "times": "5", "rev-vdW-DF2": [-1.17, 0.45, 6.5, 7.3, 7.8], "r²SCAN+rVV10": [-1.36, 0.38, 7.4, 8.0, 8.4], "optB88-vdW": [-1.15, 0.55, 5.5, 6.4, 7.1], "RPBE": [-1.18, 0.59, 5.0, 6.1, 6.8], "bonds_at_the_saddle": "Si–H 1.80 Å", "log10_prefactor": 11.3}, {"step": "SiH3* → SiH2* + H*", "times": "5", "note": "Its lowest proposed path had no saddle. Any further barrier is the height of a pose on that path over the lowest one.", "rev-vdW-DF2": [-0.42, 9.0, 9.4, 9.7], "r²SCAN+rVV10": [-0.56, 0.19, 9.8, 10.0, 10.2], "optB88-vdW": [-0.34, 0.38, 7.6, 8.3, 8.7], "RPBE": [0.48, 6.6, 7.5, 8.0], "log10_prefactor": 11.7}, {"step": "SiH2* → SiH* + H*", "times": "5", "rev-vdW-DF2": [-0.21, 0.56, 7.1, 8.1, 8.8], "r²SCAN+rVV10": [-0.27, 0.63, 6.3, 7.4, 8.2], "optB88-vdW": [-0.2, 0.6, 6.6, 7.7, 8.4], "RPBE": [-0.22, 0.63, 6.4, 7.5, 8.2], "bonds_at_the_saddle": "Si–H 2.01 Å", "log10_prefactor": 13.0}, {"step": "SiH* → Si* + H*", "times": "5", "rev-vdW-DF2": [-0.42, 0.31, 10.1, 10.7, 11.0], "r²SCAN+rVV10": [-0.38, 0.47, 8.4, 9.3, 9.8], "optB88-vdW": [-0.35, 0.35, 9.7, 10.3, 10.7], "RPBE": [-0.48, 0.28, 10.4, 10.9, 11.2], "bonds_at_the_saddle": "Si–H 2.09 Å", "log10_prefactor": 13.4}, {"step": "1/2 W(s) + Si* → 1/2 WSi2(s)", "times": "2", "reaction_energy_eV": {"rev-vdW-DF2": -0.52, "r²SCAN+rVV10": -0.62, "optB88-vdW": -0.48, "RPBE": -0.51}}, {"step": "2 H* → H2*", "times": "10", "rev-vdW-DF2": [1.08, 1.73, -4.5, -1.4, 0.8], "r²SCAN+rVV10": [1.31, 1.92, -6.5, -3.0, -0.6], "optB88-vdW": [1.08, 1.8, -5.2, -2.0, 0.3], "RPBE": [1.06, 1.8, -5.1, -1.9, 0.3], "bonds_at_the_saddle": "H–H 0.95 Å", "log10_prefactor": 13.8}, {"step": "H2* → H2(g)", "times": "10", "rev-vdW-DF2": [0.06, 0.06, 11.3, 11.2, 11.2], "r²SCAN+rVV10": [0.06, 0.06, 11.4, 11.3, 11.2], "optB88-vdW": [0.08, 0.08, 11.1, 11.1, 11.1], "RPBE": [-0.02, 0.0, 12.2, 12.0, 11.8], "log10_prefactor": 11.8}]}]}, "competing_reactions": {"fastest_steps_of_each_reactant_and_ligand": {"WCl6*": [{"step": "WCl6* → WCl5* + Cl*", "values": "as above"}, {"step": "WCl6* + SiH3* → WCl5* + SiH3Cl*", "note": "Its lowest proposed path had no saddle. Any further barrier is the height of a pose on that path over the lowest one.", "rev-vdW-DF2": [-0.33, 0.17, 9.2, 9.5, 9.7], "r²SCAN+rVV10": [-0.21, 0.11, 9.8, 10.0, 10.1], "optB88-vdW": [-0.19, 0.28, 8.0, 8.5, 8.8], "RPBE": [0.21, 0.29, 7.9, 8.4, 8.7], "log10_prefactor": 11.0}, {"step": "WCl6* + Si* → WCl5* + SiCl*", "rev-vdW-DF2": [-1.02, 0.76, 4.7, 6.1, 7.1], "r²SCAN+rVV10": [-1.08, 0.78, 4.5, 6.0, 7.0], "optB88-vdW": [-0.95, 0.7, 5.4, 6.7, 7.6], "RPBE": [-0.5, 0.72, 5.1, 6.5, 7.4], "bonds_at_the_saddle": "W–Cl 4.19 Å, Cl–Si 2.25 Å", "log10_prefactor": 12.8}, {"step": "WCl6* → WCl6(g)", "rev-vdW-DF2": [2.27, 2.27, -7.6, -3.6, -0.8], "r²SCAN+rVV10": [2.83, 2.83, -13.6, -8.5, -5.0], "optB88-vdW": [2.41, 2.41, -9.2, -4.9, -1.9], "RPBE": [1.3, 1.3, 2.7, 4.9, 6.4], "log10_prefactor": 16.3}], "SiH4*": [{"step": "SiH4* → SiH4(g)", "rev-vdW-DF2": [0.23, 0.23, 11.5, 11.7, 11.8], "r²SCAN+rVV10": [0.23, 0.23, 11.5, 11.7, 11.8], "optB88-vdW": [0.28, 0.28, 11.0, 11.3, 11.5], "RPBE": [-0.1, 0.0, 13.0, 13.1, 13.1], "log10_prefactor": 13.7}, {"step": "SiH4* → SiH3* + H*", "values": "as above"}, {"step": "SiH4* + Cl* → SiH3* + HCl*", "rev-vdW-DF2": [0.68, 1.49, -3.5, -0.9, 0.9], "r²SCAN+rVV10": [0.7, 1.55, -4.2, -1.5, 0.5], "optB88-vdW": [0.73, 1.59, -4.6, -1.8, 0.1], "RPBE": [0.65, 1.68, -5.6, -2.6, -0.5], "bonds_at_the_saddle": "Si–H 1.80 Å, H–Cl 1.72 Å", "log10_prefactor": 12.2}]}, "the_precursor_alone": {"about": "One dose and purge of the precursor on the clean face at 400 °C, in rev-vdW-DF2's simulation.", "gases_given_off_less_taken_up_per_nm2": {"WCl6(g)": -40, "WCl5(g)": 37, "SiCl2(g)": 6.7, "Cl2(g)": 4.3, "SiCl4(g)": 3.3, "WCl4(g)": 2.8}, "left_on_each_nm2": {"Cl*": 8.0}, "doubt": "For its gases to leave at 400 °C, the model's crowding has to weaken their binding: Cl2's by at least 2.6 eV and WCl4's by at least 2.9 eV. On a real face they may stay, or react in another way.", "one_of_its_routes": "WCl6(g) → WCl5(g) + 1/2 Cl2(g)", "steps": [{"step": "WCl6(g) → WCl6*", "values": "as above"}, {"step": "WCl6* → WCl5* + Cl*", "values": "as above"}, {"step": "WCl5* → WCl5(g)", "rev-vdW-DF2": [2.9, 2.9, -11.9, -6.7, -3.0], "r²SCAN+rVV10": [3.2, 3.2, -15.0, -9.3, -5.3], "optB88-vdW": [2.88, 2.88, -11.7, -6.5, -2.9], "RPBE": [1.32, 1.32, 5.0, 7.2, 8.8], "log10_prefactor": 18.8}, {"step": "2 Cl* → Cl2(g)", "times": "1/2", "note": "No minimum was found for Cl2*, whose pieces stand for it.", "rev-vdW-DF2": [4.8, 4.8, -35.3, -26.5, -20.4], "r²SCAN+rVV10": [5.24, 5.24, -40.0, -30.4, -23.7], "optB88-vdW": [4.87, 4.87, -36.0, -27.1, -20.9], "RPBE": [4.39, 4.39, -30.9, -22.9, -17.3], "log10_prefactor": 15.7}]}, "by_thermodynamics": {"about": "Each reactant's most favourable overall reaction by itself or with the film, whatever its rate, among the calculated solids and this network's gases, by rev-vdW-DF2's free energy at 300 °C.", "WCl6": {"reaction": "3/4 WSi2(s) + WCl6(g) → 7/4 W(s) + 3/2 SiCl4(g)", "electronic energy, and free energy at 200, 300 and 400 °C with each gas at 1 bar, in eV": {"rev-vdW-DF2": [-2.45, -2.86, -2.95, -3.03], "r²SCAN+rVV10": [-2.82, -3.24, -3.32, -3.4], "optB88-vdW": [-2.51, -2.92, -3.01, -3.09], "RPBE": [-2.68, -3.1, -3.18, -3.26]}, "agreement": "The functionals agree on the sign at 300 °C, where they differ by up to 0.37 eV, or 12% of its mean size."}, "SiH4": {"reaction": "SiH4(g) → Si(s) + 2 H2(g)", "electronic energy, and free energy at 200, 300 and 400 °C with each gas at 1 bar, in eV": {"rev-vdW-DF2": [-0.24, -0.74, -0.84, -0.94], "r²SCAN+rVV10": [-0.18, -0.69, -0.78, -0.88], "optB88-vdW": [-0.2, -0.7, -0.8, -0.9], "RPBE": [0.0, -0.51, -0.6, -0.7]}, "agreement": "The functionals agree on the sign at 300 °C, where they differ by up to 0.24 eV, or 32% of its mean size."}}, "decomposition_in_the_gas": {"method": "Single points in Gaussian bases in our DFT code, on PBE0-D3(BJ) structures, for the single steps that a search with the learned potential OrbMol-v2 found likeliest. Saddles have transition-state theory's rates, and bonds that break without one a ceiling, from rejoining at every collision. The rates are for 10 Pa of the vapour in 100 Pa of N2, and are forward ones alone, so less is lost where the products rejoin. Surfaces, chains and routes of several steps aren't counted, and can be far faster. Against 5 measured rates of silanes' and aluminium alkyls' eliminations at high pressure, the rates were off by a mean factor of 18.1 in ωB97M-V, 19.8 in PBE0-D3(BJ) and 86.0 in r²SCAN-D4. As free-energy barriers, in ωB97M-V, 8 differences between them of over 0.2 eV (0.68 on average) were 29% off, and 100% had the right sign. So ωB97M-V missed our pass mark (tenfold, with differences under 50% off and 85% right in sign). No transition metal's rate was checked, nor the slowing at low pressure. These rates aren't in the simulation.", "WCl6": {"fastest_at_400_°C": "WCl6 → WCl5 + Cl", "log10 of a ceiling on the calculated channels' forward rate per second at 200, 300 and 400 °C": {"ωB97M-V": [-2.4, 0.5, 2.3], "PBE0-D3(BJ)": [-5.5, -1.7, 0.7], "r²SCAN-D4": [-8.5, -4.0, -1.0], "ωB97M(2)": [-4.7, -1.1, 1.1], "CCSD(T)": [-3.7, -0.4, 1.6]}}, "SiH4": {"fastest_at_400_°C": "SiH4 → SiH2 + H2", "doubts": ["This molecule is one of the check's. At 837 °C and high pressure, ωB97M-V's rate for single molecules is 7.4 times too slow."], "log10 of the calculated channels' forward rate per second at 200, 300 and 400 °C": {"ωB97M-V": [-13.9, -9.4, -6.3], "PBE0-D3(BJ)": [-14.8, -10.2, -6.9], "r²SCAN-D4": [-15.2, -10.5, -7.2], "ωB97M(2)": [-14.9, -10.2, -7.0], "CCSD(T)": [-14.4, -9.8, -6.7]}}}}, "simulated_growth": {"about": "Simulated every 25 °C. Growth is the metal's atoms a nm² in the last cycle, and counts from 0.15. It's unlimited, as in chemical vapour deposition, if it's over 30 or if a dose of the precursor by itself still deposits over a quarter as much after 200 to 1,900 s of it, on the shared steps, which lack any traps or routes that this cycle's add. That deposit may then still be changing, by tenfold or more. What one reactant deposits otherwise is named at about that share, and etching is a net loss of the metal. Such rates assume an endless supply of gas. Self-limited growth needn't be saturated, since the cycle may clear the residues that stop a reactant by itself. A window is where growth is self-limited, the metal's share of the deposit is within 9 at.% of the film's, the precursor doesn't go on depositing with its residues, and no foreign solid is named. One is named only if it's favoured at the end of every dose (in unlimited growth, of the precursor's), among the elements and the incomplete set of compounds, nearly all binary, that were calculated. The face also has to hold over one atom a nm² of each of its foreign elements, even if only in whole ligands, so a solid may be favoured within a window too. Of several, the one that gains most for each of its atoms is named, though another may be more stable. All four functionals put every checked deposition from a halide, a carbonyl or RuO4 too far uphill, by about half of its enthalpy's mean size, so a lack of growth, or etching, may be false even where they agree.", "doubt": "Up to 400 °C the film is etched as WCl5 in only some functionals (325 °C in RPBE), so that may be their error. Up to 400 °C the film is etched as WCl4 in only some functionals (350 to 400 °C in RPBE), so that may be their error. Whether the film grows up to 400 °C in rev-vdW-DF2 is reversed if a metal atom can join or leave the film with one halogen, as at a kink. In rev-vdW-DF2 at 250 to 400 °C a dose converts or removes nearly all of the main solid in the one layer within reach, so with a deeper reach it might go on. Near or below the simulated amounts of Cl* and Si*, DFT's layers rebuild the face or react, so their saturation is unsure, and a real face may go on reacting. Whether rev-vdW-DF2 has a window rests on which adsorbates are assumed to crowd each other.", "rev-vdW-DF2": {"outcomes": {"50 °C": "no growth of WSi2, with solid WCl4 favoured", "75 °C": "no growth of WSi2, with solid WCl2 favoured", "100 to 125 °C": "no growth of WSi2, with solid WCl4 favoured", "150 to 175 °C": "no growth of WSi2, with solid WCl2 favoured", "200 to 225 °C": "no growth of WSi2", "250 to 325 °C": "no growth of WSi2; a dose converts or removes nearly all of the main solid within reach, so the amounts may depend on that assumed depth", "350 to 500 °C": "self-limited growth; a dose converts or removes nearly all of the main solid within reach, so the amounts may depend on that assumed depth", "525 to 650 °C": "etching; a dose converts or removes nearly all of the main solid within reach, so the amounts may depend on that assumed depth"}, "°C": [100, 150, 200, 250, 300, 350, 400], "W in a cycle": [0, 0, 0, 0, 0, 0.59, 2.7], "Si in a cycle": [0, 0, 0, 0, 0, 1.2, 5.5], "W from the precursor alone": [0, 0, 0, 0, 0, -0.0059, -0.21], "where_the_film_loses_almost_only_Si,_which_can't_last": "50 to 75 °C", "at_325_°C_where_the_cycles_give_no_growth": {"left_on_each_nm2": {"Si*": 7.0, "Cl*": 4.7, "H*": 1.4}, "most_limiting_step": "SiH4* → SiH3* + H*, in the dose and purge of SiH4. Its barrier on the bare face is 0.45 eV. Made ten times faster both ways, it raises the growth a few cycles later from 0.0059 to 1, the most of 21 tried that pile up no residue. Over the last 20 of 200 more cycles the mean growth is 1 with that haste, and 0.0059 without."}}, "r²SCAN+rVV10": {"outcomes": {"50 °C": "no growth of WSi2, with solid WCl3 favoured", "75 °C": "no growth of WSi2, with solid WCl4 favoured", "100 to 175 °C": "no growth of WSi2, with solid WCl3 favoured", "200 °C": "no growth of WSi2, with solid WCl2 favoured", "225 to 275 °C": "no growth of WSi2", "300 to 400 °C": "no growth of WSi2; a dose converts or removes nearly all of the main solid within reach, so the amounts may depend on that assumed depth", "425 °C": "self-limited growth; a dose converts or removes nearly all of the main solid within reach, so the amounts may depend on that assumed depth", "450 °C": "no growth of WSi2; a dose converts or removes nearly all of the main solid within reach, so the amounts may depend on that assumed depth", "475 °C": "etching; a dose converts or removes nearly all of the main solid within reach, so the amounts may depend on that assumed depth", "500 to 525 °C": "no growth of WSi2; a dose converts or removes nearly all of the main solid within reach, so the amounts may depend on that assumed depth", "550 to 650 °C": "etching; a dose converts or removes nearly all of the main solid within reach, so the amounts may depend on that assumed depth"}, "°C": [100, 150, 200, 250, 300, 350, 400], "W in a cycle": [0, 0, 0, 0, 0, 0, 0.013], "Si in a cycle": [-0.12, 0, 0, 0, 0, 0, 0.027], "W from the precursor alone": [0, 0, 0, 0, 0, 0, -0.024], "still_changing_in_the_last_cycle": "125 °C", "where_the_film_loses_almost_only_Si,_which_can't_last": "75 to 100 °C", "at_400_°C_where_the_cycles_give_no_growth": {"left_on_each_nm2": {"Si*": 13, "Cl*": 4.5, "H*": 1.1}, "most_limiting_step": "SiH4* → SiH3* + H*, in the dose and purge of SiH4. Its barrier on the bare face is 0.38 eV. Made ten times faster both ways, it raises the growth a few cycles later from 0.013 to 0.34, the most of 22 tried that pile up no residue. Over the last 20 of 200 more cycles the mean growth is 0.34 with that haste, and 0.013 without."}}, "optB88-vdW": {"outcomes": {"50 °C": "no growth of WSi2", "75 to 150 °C": "no growth of WSi2, with solid WCl4 favoured", "175 °C": "no growth of WSi2, with solid WCl3 favoured", "200 to 275 °C": "no growth of WSi2", "300 to 350 °C": "no growth of WSi2; a dose converts or removes nearly all of the main solid within reach, so the amounts may depend on that assumed depth", "375 to 500 °C": "self-limited growth; a dose converts or removes nearly all of the main solid within reach, so the amounts may depend on that assumed depth", "525 °C": "no growth of WSi2; a dose converts or removes nearly all of the main solid within reach, so the amounts may depend on that assumed depth", "550 to 650 °C": "etching; a dose converts or removes nearly all of the main solid within reach, so the amounts may depend on that assumed depth"}, "°C": [100, 150, 200, 250, 300, 350, 400], "W in a cycle": [0, 0, 0, 0, 0, 0.012, 2.2], "Si in a cycle": [0, 0, 0, 0, 0, 0.024, 4.4], "W from the precursor alone": [0, 0, 0, 0, 0, 0, -0.07], "still_changing_in_the_last_cycle": "75 °C", "at_350_°C_where_the_cycles_give_no_growth": {"left_on_each_nm2": {"Si*": 6.5, "Cl*": 4.4, "H*": 1.4}, "most_limiting_step": "SiH4* → SiH3* + H*, in the dose and purge of SiH4. Its barrier on the bare face is 0.55 eV. Made ten times faster both ways, it raises the growth a few cycles later from 0.012 to 1.6, the most of 24 tried that pile up no residue. Over the last 20 of 200 more cycles the mean growth is 1.6 with that haste, and 0.012 without."}}, "RPBE": {"outcomes": {"50 to 125 °C": "no growth of WSi2", "150 to 175 °C": "no growth of WSi2, with solid WCl2 favoured", "200 to 300 °C": "no growth of WSi2", "325 to 400 °C": "etching", "425 to 650 °C": "etching; a dose converts or removes nearly all of the main solid within reach, so the amounts may depend on that assumed depth"}, "°C": [100, 150, 200, 250, 300, 350, 400], "W in a cycle": [0, 0, 0, -0.0053, -0.11, -0.36, -2.1], "Si in a cycle": [-0.014, 0, 0, -0.011, -0.23, -0.73, -4.2], "W from the precursor alone": [0, 0, 0, 0, -0.045, "etches all within reach", "etches all within reach"], "where_the_film_loses_almost_only_Si,_which_can't_last": "100 to 125 °C", "at_300_°C_where_the_cycles_give_no_growth": {"left_on_each_nm2": {"Cl*": 4.8, "H*": 0.2}}}, "rev-vdW-DF2, if every adsorbate crowds every other": {"50 to 175 °C": "no growth of WSi2, with solid WCl4 favoured", "200 to 350 °C": "no growth of WSi2, with solid WCl3 favoured", "375 to 475 °C": "etching", "500 to 650 °C": "etching; a dose converts or removes nearly all of the main solid within reach, so the amounts may depend on that assumed depth"}, "rev-vdW-DF2, if a metal atom can join or leave the film with one halogen, as at a kink": {"50 °C": "no growth of WSi2", "75 to 100 °C": "etching", "125 to 650 °C": "etching; a dose converts or removes nearly all of the main solid within reach, so the amounts may depend on that assumed depth"}}, "one_simulated_cycle": {"about": "Cycle 5 of rev-vdW-DF2's simulation at 375 °C, on each nm². Only the largest amounts are given.", "doses": [{"dose": "WCl6", "gases_given_off_less_taken_up": {"WCl6(g)": -48, "WCl5(g)": 43, "SiCl2(g)": 20, "SiCl4(g)": 3.3, "WCl4(g)": 2.6, "Cl2(g)": 2.0, "HCl(g)": 0.45}, "left_after_its_purge": {"Cl*": 9.1}, "change_in_solids": {"W(s)": 7.3, "WSi2(s)": -5.0}}, {"dose": "SiH4", "gases_given_off_less_taken_up": {"H2(g)": 56, "SiH4(g)": -29, "HCl(g)": 2.6, "SiCl2(g)": 0.9, "SiCl4(g)": 0.17, "SiH2Cl2(g)": 0.11, "SiHCl3(g)": 0.11}, "left_after_its_purge": {"Si*": 13, "Cl*": 3.5, "H*": 0.45}, "change_in_solids": {"W(s)": -7.3, "WSi2(s)": 7.3}}]}, "simulated_window_up_to_400_°C": {"rev-vdW-DF2": "350 to 400 °C", "r²SCAN+rVV10": "none", "optB88-vdW": "375 to 400 °C", "RPBE": "none", "agreement": "The functionals disagree on whether there is one.", "rev-vdW-DF2, if every adsorbate crowds every other": "none", "rev-vdW-DF2, if a metal atom can join or leave the film with one halogen, as at a kink": "none", "caveat": "Within rev-vdW-DF2's window, a long dose of the precursor by itself favours solid WCl3. It might go on decomposing on that solid, which the model can't show, so a real window may end far lower.", "solids_within_a_cycle": "At 375 °C rev-vdW-DF2 favours solid WCl3 after WCl6, by 0.11 eV an atom. The model keeps such atoms on top, for another dose to remove, so a real film may be less pure, or that solid."}}